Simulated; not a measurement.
{"material": "amorphous SiO₂/largely crystalline HfO₂ with an oxide layer of 75% Zr and 25% Ta", "family": "dipole layers between amorphous silica and largely crystalline hafnia", "design": {"dopant": "Zr", "codopant": "Ta", "share": 25}, "added_cations_1e14_per_cm2": {"Ta": 1.81, "Zr": 5.44}, "method": "Learned potentials made this structure. NEP89 quenched the two films, and PET-MAD relaxed them, and then, with every mass set to 25 u, melted the middle of the stack at 5000 K, held it at 3200 K for 4.5 ps, cooled it to 1400 K in 9 ps and then to 100 K, and relaxed it. r²SCAN at 500 eV (PAW, Γ point, dipole correction) then relaxed it for up to 12 steps, towards 0.12 eV/Å. Atoms tagged 0 stayed where the potentials put them, and those tagged 2 moved as one body. The undoped stacks' and crystalline oxides' values were calculated beforehand in the DFT code, with the same PAW files. A threshold shift is the vacuum step of a blank, which is the same stack with a layer of HfO₂, less this stack's.", "check_against_measurements": "This method missed its check: for six elements, differences between mean shifts were 0.32 V off, where 0.25 was allowed and predicting no change gives 0.44. That supports a large change's direction, and not its size. The other quantities are unchecked. No measured shift was compared for Zr.", "limits": "There is no silicon channel, gate metal or fixed charge, and the layer was put at the interface by hand. The potentials have no explicit long-range electrostatics. PET-MAD's energies favour large dipoles more than r²SCAN's do, so it probably exaggerates differences between layers. The slab's free faces can set its gap. The melt's height is fixed by an assumed volume for each oxide, which the added thickness mostly repeats.", "note": "This is one small glass. Its step scatters from glass to glass by 0.6 to 1.2 V, depending on the layer, so only the mean of many is a prediction. A state's shares are as the DFT code divides it among the atoms, and another division would give other shares.", "zero_of_the_shifts": "The blank only adds HfO₂ to HfO₂, which should shift nothing, yet its vacuum step lies 0.26 ± 0.05 V from that of the stack with no layer, for an unknown cause. So the zero of these shifts is unsure by about that much, and those from the blank were mostly more negative than the measured ones. This layer's mean shift is negative from the blank and positive from the stack with no layer, so the calculation doesn't show which way it moves a threshold.", "threshold_shift_of_all_cells_V": {"mean": -0.126, "standard_error": 0.059, "cells": 127, "mean_from_the_stack_with_no_layer": 0.139}, "r2SCAN": {"vacuum_step_hafnia_less_silica_eV": -0.958, "slab_gap_eV": 3.528, "highest_filled_state_shares": {"O": 0.96, "Si": 0.0, "Hf": 0.04, "Ta": 0.0, "Zr": 0.0}, "lowest_empty_state_shares": {"O": 0.34, "Si": 0.01, "Hf": 0.08, "Ta": 0.41, "Zr": 0.16}, "threshold_shift_V": -1.427, "largest_force_left_eV_per_angstrom": 0.364, "dopants": {"Ta": {"effective_coordination_number": 4.98, "oxygen_bond_angstrom": 1.945, "share_of_its_oxygens_on_Si": 0.1, "share_of_its_oxygens_on_Hf": 0.7}, "Zr": {"effective_coordination_number": 4.47, "oxygen_bond_angstrom": 2.038, "share_of_its_oxygens_on_Si": 0.56, "share_of_its_oxygens_on_Hf": 0.4}}, "Si_O_Si_bridges": 40, "oxygens_on_one_Si": 16, "O_O_bonds": 0}, "structure_from_the_learned_potentials": {"cell_angstrom": [10.5, 10.5, 29.0], "elements": "O Si Si Si O O O Si O O O Si Si O Si O Si Si Si O Si O O Si O O O Si Si O O O O O Si O O Si O O Si O O O O Si O O Si O O O O Si O Si O O O Si Si O O Si O O O O O O O O Hf O O Hf O O O O Hf O O Hf Hf O Hf O O O Hf O Hf O O O O O Hf O Hf O O O Hf O O Hf O O Hf Hf O O Hf O O O O Hf Hf O O O O Hf O Hf O O Hf O O O Hf O O O Hf O Hf O O Hf O O Ta Zr O O O O O Ta O Zr Zr O O O Zr O O O O Zr O O Zr", "tags": "1110001111100100011011100101100111000101100000110010101100000111001000012121221112122112221111122121211122121111212222112211112222121122222211211111111111111111111111111", "positions_angstrom": [[1.612, 6.958, 10.75], [7.651, 2.904, 11.673], [6.459, 7.286, 8.955], [1.159, 3.825, 5.797], [6.919, 7.622, 5.812], [6.469, 1.469, 6.034], [0.117, 4.532, 9.884], [0.458, 5.776, 10.959], [9.917, 10.349, 12.715], [10.334, 1.067, 10.3], [5.526, 0.278, 9.989], [8.874, 3.632, 6.122], [10.361, 4.846, 8.297], [0.734, 6.618, 14.964], [3.841, 4.795, 5.601], [1.033, 4.197, 7.383], [7.846, 0.888, 6.711], [7.147, 0.593, 9.813], [4.512, 9.502, 9.831], [4.77, 3.497, 5.202], [8.021, 6.04, 11.227], [1.365, 9.691, 10.517], [7.179, 6.183, 9.863], [8.081, 8.376, 6.696], [1.217, 0.791, 8.033], [9.532, 6.586, 11.092], [1.856, 8.238, 7.214], [0.394, 7.939, 14.103], [0.57, 10.44, 9.314], [8.982, 2.022, 6.416], [10.392, 9.069, 8.666], [7.401, 2.131, 10.277], [5.472, 8.208, 9.789], [9.657, 8.481, 20.171], [2.26, 1.358, 6.931], [3.602, 4.779, 7.2], [3.718, 9.927, 8.424], [10.198, 1.249, 11.943], [2.317, 4.683, 5.008], [3.214, 3.148, 12.552], [2.01, 8.451, 11.329], [7.567, 8.204, 8.256], [1.594, 2.268, 5.782], [10.159, 4.002, 5.171], [4.715, 6.122, 5.279], [6.066, 3.047, 6.085], [7.277, 6.988, 12.366], [7.88, 9.978, 10.756], [0.318, 7.854, 7.69], [0.245, 6.421, 8.463], [4.568, 3.206, 16.218], [8.157, 9.908, 6.155], [5.566, 7.771, 14.114], [4.162, 3.597, 8.142], [0.965, 1.756, 12.897], [6.03, 6.403, 13.37], [7.372, 3.883, 5.56], [3.384, 2.216, 7.743], [7.768, 0.681, 8.297], [3.17, 9.232, 7.048], [5.41, 7.195, 6.289], [4.171, 3.902, 9.712], [6.22, 2.876, 12.403], [7.038, 0.658, 15.061], [5.585, 6.609, 7.804], [2.811, 0.039, 6.154], [3.564, 8.961, 11.084], [9.612, 7.793, 6.569], [8.996, 4.578, 7.445], [4.389, 8.449, 6.357], [5.712, 3.369, 7.657], [5.005, 5.736, 12.314], [4.278, 0.014, 23.563], [0.461, 9.18, 15.188], [5.75, 0.016, 22.178], [2.237, 0.063, 19.274], [2.985, 8.772, 23.935], [8.27, 7.014, 21.984], [4.401, 3.564, 19.553], [4.149, 9.609, 19.519], [9.047, 0.214, 20.021], [8.273, 3.515, 21.985], [8.753, 5.158, 16.188], [4.278, 3.515, 23.566], [6.862, 5.268, 22.47], [8.072, 10.151, 15.781], [1.414, 0.332, 14.445], [5.745, 7.016, 22.176], [0.179, 1.765, 23.986], [0.178, 8.766, 23.989], [5.792, 4.752, 18.996], [8.132, 10.054, 18.358], [8.972, 3.851, 19.521], [7.078, 1.106, 20.178], [5.458, 8.848, 17.393], [3.024, 0.016, 21.977], [5.426, 8.764, 23.991], [3.809, 7.088, 16.365], [9.53, 3.515, 23.566], [7.259, 5.325, 20.29], [1.611, 5.27, 22.464], [1.49, 8.41, 12.901], [5.686, 5.261, 17.031], [9.606, 2.073, 19.995], [1.615, 1.767, 22.463], [0.494, 7.018, 22.173], [9.635, 5.917, 19.327], [6.865, 1.765, 22.471], [1.909, 7.265, 18.226], [0.083, 0.967, 16.001], [6.087, 10.262, 19.038], [3.891, 7.902, 18.394], [5.75, 3.516, 22.179], [7.481, 3.712, 18.21], [1.614, 8.768, 22.462], [0.499, 0.017, 22.172], [0.176, 5.267, 23.989], [5.423, 5.266, 23.992], [2.392, 1.914, 15.311], [2.494, 3.556, 19.617], [9.528, 7.016, 23.566], [8.276, 0.009, 21.985], [1.611, 5.267, 20.325], [1.725, 8.866, 20.337], [3.042, 10.245, 17.261], [0.818, 7.125, 19.808], [3.022, 3.518, 21.982], [9.532, 0.013, 23.565], [8.236, 5.268, 23.939], [8.239, 1.768, 23.94], [0.908, 2.591, 16.769], [2.982, 5.271, 23.935], [5.204, 1.294, 18.055], [7.345, 2.226, 15.329], [6.863, 8.766, 22.469], [3.018, 7.025, 21.98], [0.497, 3.518, 22.173], [2.986, 1.768, 23.934], [4.275, 7.017, 23.564], [5.426, 1.765, 23.992], [8.161, 7.267, 19.95], [2.513, 2.096, 17.98], [8.236, 8.765, 23.942], [9.656, 9.703, 16.912], [9.397, 7.932, 13.537], [10.498, 3.798, 18.124], [3.814, 5.078, 16.261], [4.574, 8.83, 15.473], [6.838, 8.707, 20.297], [3.107, 4.943, 14.583], [0.605, 3.964, 15.406], [6.493, 5.261, 14.419], [7.062, 0.076, 13.528], [4.023, 1.377, 16.65], [2.505, 4.646, 17.486], [4.681, 3.896, 11.642], [7.111, 4.121, 15.977], [0.284, 10.455, 18.564], [9.734, 7.707, 17.223], [8.996, 2.273, 12.305], [10.47, 5.89, 16.676], [4.812, 6.456, 19.259], [5.426, 0.399, 15.53], [0.846, 4.988, 12.313], [7.998, 4.486, 11.556], [8.199, 9.268, 12.615], [3.127, 9.844, 14.569], [1.894, 1.762, 20.344], [1.682, 3.799, 13.635]]}, "structure_after_r2SCAN": {"cell_angstrom": [10.5, 10.5, 29.0], "elements": "O Si Si Si O O O Si O O O Si Si O Si O Si Si Si O Si O O Si O O O Si Si O O O O O Si O O Si O O Si O O O O Si O O Si O O O O Si O Si O O O Si Si O O Si O O O O O O O O Hf O O Hf O O O O Hf O O Hf Hf O Hf O O O Hf O Hf O O O O O Hf O Hf O O O Hf O O Hf O O Hf Hf O O Hf O O O O Hf Hf O O O O Hf O Hf O O Hf O O O Hf O O O Hf O Hf O O Hf O O Ta Zr O O O O O Ta O Zr Zr O O O Zr O O O O Zr O O Zr", "tags": "1110001111100100011011100101100111000101100000110010101100000111001000012121221112122112221111122121211122121111212222112211112222121122222211211111111111111111111111111", "positions_angstrom": [[1.678, 7.059, 10.609], [7.664, 3.062, 11.577], [6.448, 7.302, 8.944], [1.159, 3.825, 5.797], [6.919, 7.622, 5.812], [6.469, 1.469, 6.034], [0.158, 4.551, 9.867], [0.498, 5.898, 10.825], [9.958, 10.535, 12.672], [10.214, 1.095, 10.16], [5.545, 0.31, 9.961], [8.874, 3.632, 6.122], [10.361, 4.846, 8.297], [0.749, 6.833, 14.888], [3.841, 4.795, 5.601], [1.033, 4.197, 7.383], [7.846, 0.888, 6.711], [7.157, 0.635, 9.82], [4.537, 9.543, 9.814], [4.77, 3.497, 5.202], [8.124, 6.135, 11.087], [1.379, 9.805, 10.484], [7.172, 6.161, 9.791], [8.081, 8.376, 6.696], [1.217, 0.791, 8.033], [9.598, 6.739, 10.899], [1.856, 8.238, 7.214], [0.397, 8.102, 13.987], [0.532, 10.463, 9.274], [8.982, 2.022, 6.416], [10.392, 9.069, 8.666], [7.352, 2.193, 10.254], [5.479, 8.236, 9.778], [9.79, 9.141, 19.506], [2.26, 1.358, 6.931], [3.602, 4.779, 7.2], [3.718, 9.927, 8.424], [10.153, 1.388, 11.775], [2.317, 4.683, 5.008], [3.299, 3.338, 12.521], [2.037, 8.534, 11.238], [7.567, 8.204, 8.256], [1.594, 2.268, 5.782], [10.159, 4.002, 5.171], [4.715, 6.122, 5.279], [6.066, 3.047, 6.085], [7.397, 7.1, 12.186], [7.908, 10.022, 10.758], [0.318, 7.854, 7.69], [0.245, 6.421, 8.463], [4.545, 3.68, 15.608], [8.157, 9.908, 6.155], [5.817, 8.32, 13.594], [4.162, 3.597, 8.142], [1.001, 1.96, 12.526], [6.007, 6.786, 13.037], [7.372, 3.883, 5.56], [3.384, 2.216, 7.743], [7.768, 0.681, 8.297], [3.17, 9.232, 7.048], [5.41, 7.195, 6.289], [4.137, 3.979, 9.689], [6.252, 3.279, 12.322], [7.016, 1.082, 14.543], [5.585, 6.609, 7.804], [2.811, 0.039, 6.154], [3.584, 9.05, 11.064], [9.612, 7.793, 6.569], [8.996, 4.578, 7.445], [4.389, 8.449, 6.357], [5.712, 3.369, 7.657], [4.926, 6.175, 12.011], [4.46, 0.682, 22.959], [0.533, 9.385, 15.016], [5.933, 0.683, 21.574], [2.412, 0.681, 18.806], [3.168, 9.44, 23.331], [8.453, 7.681, 21.38], [4.51, 4.078, 19.048], [4.28, 10.208, 19.044], [9.133, 0.846, 19.432], [8.456, 4.182, 21.381], [8.67, 5.513, 15.659], [4.46, 4.183, 22.962], [7.045, 5.935, 21.866], [7.995, 10.328, 15.036], [1.328, 0.526, 14.041], [5.928, 7.684, 21.572], [0.361, 2.432, 23.382], [0.361, 9.434, 23.384], [5.844, 5.361, 18.609], [8.142, 10.843, 17.699], [8.997, 4.411, 19.169], [7.186, 1.797, 19.617], [5.527, 9.426, 16.894], [3.207, 0.684, 21.373], [5.608, 9.431, 23.387], [3.953, 7.607, 15.851], [9.712, 4.182, 22.962], [7.427, 6.023, 19.702], [1.794, 5.937, 21.86], [1.485, 8.489, 12.784], [5.675, 5.664, 16.661], [9.731, 2.656, 19.609], [1.798, 2.435, 21.859], [0.676, 7.686, 21.569], [9.832, 6.389, 18.769], [7.048, 2.433, 21.867], [1.97, 7.924, 17.677], [-0.128, 1.26, 15.367], [6.15, 10.919, 18.542], [3.952, 8.515, 17.884], [5.932, 4.184, 21.575], [7.521, 4.236, 17.806], [1.797, 9.435, 21.858], [0.682, 0.684, 21.568], [0.359, 5.934, 23.385], [5.606, 5.934, 23.388], [2.23, 2.19, 14.944], [2.617, 4.186, 19.054], [9.71, 7.683, 22.962], [8.458, 0.677, 21.381], [1.801, 5.924, 19.749], [1.831, 9.512, 19.741], [3.072, 10.745, 16.828], [0.94, 7.728, 19.27], [3.205, 4.185, 21.378], [9.715, 0.681, 22.961], [8.419, 5.935, 23.335], [8.421, 2.435, 23.336], [0.756, 2.645, 16.518], [3.165, 5.939, 23.331], [5.198, 1.875, 17.526], [7.424, 2.561, 15.038], [7.046, 9.433, 21.865], [3.201, 7.692, 21.376], [0.68, 4.185, 21.569], [3.169, 2.436, 23.33], [4.457, 7.685, 22.96], [5.609, 2.433, 23.388], [8.345, 7.944, 19.017], [2.582, 2.654, 17.446], [8.419, 9.432, 23.338], [9.529, 10.096, 16.404], [9.385, 8.118, 13.477], [10.509, 4.188, 17.71], [3.856, 5.618, 15.78], [4.693, 9.319, 14.953], [7.068, 9.37, 19.658], [2.977, 5.391, 14.196], [0.569, 4.191, 15.253], [6.181, 5.681, 14.201], [6.968, 0.65, 12.989], [4.017, 1.893, 16.119], [2.65, 5.269, 17.106], [4.668, 4.219, 11.58], [7.03, 4.455, 15.649], [0.339, 11.253, 17.897], [9.196, 8.17, 17.04], [8.987, 2.4, 12.219], [10.367, 5.926, 16.411], [4.874, 7.077, 18.757], [5.417, 0.885, 15.038], [0.831, 5.178, 12.22], [8.202, 4.589, 11.431], [8.112, 9.49, 12.692], [3.151, 10.203, 14.137], [2.003, 2.409, 19.776], [1.682, 3.955, 13.488]]}, "run_times": ["melt and quench of 2 cells with the learned potential PET-MAD, 64 runs (169 atoms): 3,575 to 5,745 s each on 4 vCPUs (AMD EPYC).", "r²SCAN relaxation, 128 runs (169 atoms): 101 to 1,097 s each on 16 vCPUs (AMD EPYC, Intel Xeon).", "HSE06 single point, 4 runs (169 atoms): 649 to 826 s each on 16 vCPUs (AMD EPYC, Intel Xeon)."]}